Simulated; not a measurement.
{"title": "H₂O breaking the Si–N back bond of (*N)₂SiF₂, on β-Si₃N₄(10-10) with 4.5 NH₂ and 4.5 NH per nm² (after 1 HF)", "sort": "cleavage of a back bond", "process": "chemical etching, by neutral molecules or atoms in a vacuum, with no ions, light or solvent", "equation": "(*N)₂SiF₂ + H₂O(g) → (*N)SiF₂(OH) + *NH", "notation": "A star marks an atom that is bound to the rest of the solid, a dot a dangling bond, and (g) one molecule or atom in the gas.", "surface": "β-Si₃N₄(10-10) with 4.5 NH₂ and 4.5 NH per nm². On the reacting Si atom, F took the place of NH₂. The surface had already been through (*N)₃SiF + HF(g) → (*N)₂SiF₂ + *NH. Each earlier step gave the lowest such product that a search found, whatever its barrier.", "molecules": ["H₂O, water"], "series": [{"series": "A molecule breaks one of a surface atom's bonds (the proton's relay: none; the surface: β-Si₃N₄(10-10) with 4.5 NH₂ and 4.5 NH per nm²; the site: 1; the bond: to *N (a back bond); the atom's end groups: F₂; the atom's bonds to the solid: 2; the earlier steps: 1 × HF)", "what_changes": "the etchant", "here": "H₂O"}, {"series": "A molecule breaks one of a surface atom's bonds (the etchant: H₂O; the proton's relay: none; the atom's end groups: F₂; the atom's bonds to the solid: 2; the earlier steps: 1 × HF; the kind of bond: one to the solid)", "what_changes": "the surface and its site, and where an atom has unlike bonds the one that breaks", "here": "β-Si₃N₄(10-10) with 4.5 NH₂ and 4.5 NH per nm²; site 1; (*N)₂SiF₂; bond to *N (a back bond)"}, {"series": "A molecule breaks one of a surface atom's bonds (the etchant: H₂O; the proton's relay: none; the surface: β-Si₃N₄(10-10) with 4.5 NH₂ and 4.5 NH per nm²; the site: 1; the atom's end groups at first: F; the kind of bond: one to the solid; the earlier steps' gas: HF)", "what_changes": "the number of earlier steps on that atom", "here": "1, (*N)₂SiF₂, bond to *N (a back bond)"}], "method": {"slab": "The slab was cut from the bulk crystal, with six planes of Si. Its lowest layers are held at the bulk's places, and their cut bonds are capped with H. Its top was annealed with the learned potential PET-MAD-S 1.6, and r²SCAN+rVV10 then chose among several forms. For this record DFT relaxed all but the 48 held atoms of the slab's 120 (Si₃₆N₅₃H₂₉F₂), in a periodic cell of 11.56 by 11.56 Å at 98° (1.32 nm²) that is 22.5 Å high. The cell's sides and the held atoms' places were set beforehand, with our DFT code, another plane-wave PAW code.", "dft": "Plane-wave PAW DFT in VASP 6.6.1, with a cutoff of 500 eV, the Γ point alone, Gaussian smearing of 0.01 eV and a dipole correction. Each gas is one molecule in a box, at the same cutoff. The PAW datasets are VASP's F_GW_new, H_GW, N_GW_new, O_GW_new and Si, whose projectors are applied in real space on slabs. Structures were converged on r²SCAN+rVV10's own forces, to 0.03 eV/Å unless a doubt says otherwise, by our optimiser, in which a learned potential only chooses the next point. Each energy is then a single point from a fresh start, with its total moment held at a whole number. Where a closed shell on a slab had orbitals that polarise easily, or a narrow gap, a start with opposed moments was tried too, and a triplet if that won, if the gap was narrow or, in r²SCAN+rVV10, if one atom had filled and empty levels close together. A molecule with a small gap was tried at other total moments. Other methods began from r²SCAN+rVV10's moments, and on a slab kept an open shell's total. The lowest state is given, and that search can miss a lower one. The values in HSE06-D3(BJ), rev-vdW-DF2 and RPBE are such single points on r²SCAN+rVV10's structures, and not those methods' own minima or saddles. RPBE has no dispersion term, so can put a state that dispersion binds, as it does a large adsorbed molecule, far too high. Short launches in RPBE start each run, seed its spins, and print the charges of r²SCAN+rVV10's orbitals, which they then hold still. Their energies and forces, of which VASP can warn, aren't used. HSE06's exact exchange is on VASP's coarser grid (PRECFOCK = Fast), which by an estimate puts about 1% of such cases off by 0.02 to 0.05 eV, or over 10% of a small value.", "search": "Paths were searched with the potential PET-MAD (PET-MAD-S 1.6, learned from r²SCAN without spin), with D3(BJ) added. From 2 choices of reacting atoms it relaxed 174 poses with the bonds half made, tried to climb from 24 of them to saddles, and drove the bonds from 16 other starts, and found 32 paths, repeats included. 7 of the lowest paths were then tried in DFT. Each saddle has a negative curvature in DFT, and was followed down on both sides. A lower path, or another reaction altogether, may exist. Any barrier between the gas and the path's start wasn't searched for in DFT. Beside those counts, a second search from 33 new starts, with another learned potential, offered DFT two further paths. The lowest product was also sought by a second search, from new starts. ", "clusters": "A value “on a cluster” is the slab's in HSE06-D3(BJ), plus the named method's less HSE06-D3(BJ)'s on H16F2N4OSi5, which is cut from each structure around the reacting atoms, with H on its 11 cut bonds. A gas is its own cluster. Those runs are PySCF's, all-electron and scalar-relativistic (X2C), with density fitting and no counterpoise correction. The functionals are in x2c-TZVPPall with added diffuse functions, and the VV10 and rVV10 terms are evaluated on densities that were converged without them. Whatever the cluster leaves out, such as most of a molecule's binding by dispersion, stays the hybrid's. As a test of the cut, the change from r²SCAN+rVV10 to HSE06-D3(BJ) in the barrier differs by 0.01 eV between cluster and slab, or 1% of that value. In six steps of deposition, ωB97M-V's values on a cluster lay a mean 0.07 eV (6%) from its values on the whole slab in our DFT code, mostly binding more, and 0.19 eV (25%) for one adsorption.", "zero_point_terms": "They are harmonic, from the vibrations of 12 atoms at and around the reacting bonds, with all the others held. DFT's are from central differences of 0.03 Å, which soften the turning of an X–H, so that a free H₂'s or HF's reads up to about 200i cm⁻¹. "}, "known_errors": ["Where 17 saddles from the same search were set against experiments, mostly for small molecules on silicon and metals, r²SCAN+rVV10's energy from the gas was off by 0.38 eV on average (70% of their mean size), and too low in 16. Against seven measured activation energies of eliminations from silanes, halodisilanes and germanes in the gas, r²SCAN+rVV10 with zero-point terms was off by 0.18 eV on average (8%), and missed our mark on the changes between like reactions (0.28 eV off, or about 100% of their mean size). On those molecules ωB97M-V (7%) and CCSD(T) (5%) met our marks. The highest step of one atom's removal didn't predict the measured activation energies of eight whole etches of Si and SiO₂, and missed our mark. Three of those, all by halogens or their atoms, had a stage for which no path to a stable product was found, and the other five were off by 0.8 eV on average (about 80%). These checks, and any counts of repeated searches, are from calculations in our DFT code, another code. The quickest 26 of 28 steps that were searched afresh in both codes had the same sort of outcome, though in one a search found only a part of the path. Their r²SCAN+rVV10 barriers and other energies differed by a mean 0.018 eV (under 2%), and by at most 0.05 eV but for two reaction energies (0.13 and 0.28 eV), whose searches probably found different products. The other 2 weren't compared.", "In a random 44 steps with a whole barrier, a harder search from another seed moved that by a mean 0.04 eV (3%), and lowered no highest saddle by over 0.05 eV, but in two it found only a barrier 0.3 or 0.5 eV (5 or 48%) higher. Of eight with a partial or stray path, it lowered one by 1.05 eV (75% of those barriers' mean). Of 11 with no barrier, it gave a saddle in one. ", "Energies are electronic ones, extrapolated to no smearing, with no zero-point, thermal or entropy terms and no spin–orbit coupling. They hold for this slab and coverage, and the slab's size wasn't varied for this case.", "A surface that earlier steps prepared may not be in its lowest form. "], "reacting_bonds": {"mechanism_searched": "The reacting Si atom gains OH, and the N atom from which it parts gains H.", "site_and_mechanism": "directly", "bonds_to_form": ["Si79–O121", "N67–H122"], "bonds_to_break": ["O121–H122", "Si79–N67"]}, "outcome": "Two saddles were found on the path. On the way other bonds change, and later change back (in intermediate 1, N73–H123 formed, and O121–H123 parted). A proton is held on the way by the surface's own N, so the surface helps this path as a base or a relay would. At the path's end the reacting Si also has a dative bond to a neighbouring N. ", "values": [{"quantity": "barrier", "definition": "The energy of saddle 1 less that of the adsorbed complex. It's the path's largest rise from a minimum to a later saddle. The path itself starts 0.35 eV above the latter, and no barrier between those two was calculated.", "eV": {"r²SCAN+rVV10": 1.38, "HSE06-D3(BJ)": 1.47, "rev-vdW-DF2": 1.29, "RPBE": 1.54, "ωB97M-V on a cluster": 1.52}, "agreement": "The slab's 3 methods with dispersion span 0.18 eV, or 13% of r²SCAN+rVV10's value.", "zero_point_term_to_add_eV": {"r²SCAN+rVV10": -0.03}}, {"quantity": "saddle's energy from the gas", "definition": "The energy of saddle 1 less that of the reactants apart. It's negative where the saddle lies below the gas's level.", "eV": {"r²SCAN+rVV10": 0.67, "HSE06-D3(BJ)": 0.8, "rev-vdW-DF2": 0.62, "RPBE": 1.25, "ωB97M-V on a cluster": 0.87}, "agreement": "The slab's 3 methods with dispersion agree on the sign, and span 0.18 eV, or 27% of r²SCAN+rVV10's value. RPBE, without dispersion, has the same sign as r²SCAN+rVV10.", "zero_point_term_to_add_eV": {"r²SCAN+rVV10": 0.05}}, {"quantity": "reverse barrier", "definition": "The energy of saddle 1 less that of the path's end. It's the largest such rise on the way back from the path's end.", "eV": {"r²SCAN+rVV10": 1.38, "HSE06-D3(BJ)": 1.46, "rev-vdW-DF2": 1.19, "RPBE": 1.41, "ωB97M-V on a cluster": 1.51}, "agreement": "The slab's 3 methods with dispersion span 0.27 eV, or 20% of r²SCAN+rVV10's value.", "zero_point_term_to_add_eV": {"r²SCAN+rVV10": -0.09}}, {"quantity": "adsorption energy", "definition": "The energy of the adsorbed complex less that of the reactants apart. It's negative where the gas binds, before it reacts. Only places near the reacting sites were searched.", "eV": {"r²SCAN+rVV10": -0.71, "HSE06-D3(BJ)": -0.68, "rev-vdW-DF2": -0.67, "RPBE": -0.3, "ωB97M-V on a cluster": -0.65}, "agreement": "The slab's 3 methods with dispersion agree on the sign, and span 0.04 eV, or 6% of r²SCAN+rVV10's value. RPBE, without dispersion, has the same sign as r²SCAN+rVV10.", "zero_point_term_to_add_eV": {"r²SCAN+rVV10": 0.08}}, {"quantity": "reaction energy", "definition": "The energy of the path's end less that of the reactants apart. It's negative where the step releases energy. The product is the minimum in which this path ends, and may not be the lowest.", "eV": {"r²SCAN+rVV10": -0.71, "HSE06-D3(BJ)": -0.67, "rev-vdW-DF2": -0.57, "RPBE": -0.17, "ωB97M-V on a cluster": -0.64}, "agreement": "The slab's 3 methods with dispersion agree on the sign, and span 0.14 eV, or 20% of r²SCAN+rVV10's value. RPBE, without dispersion, has the same sign as r²SCAN+rVV10.", "zero_point_term_to_add_eV": {"r²SCAN+rVV10": 0.13}}, {"quantity": "reaction energy to the lowest product found", "definition": "The same equation's energy, to the lowest product of a separate search over sites and conformers, which a learned potential proposed and DFT relaxed. No path to that product is given. This case's series take this value. Its route or site: directly. In it N69 is bonded to H122, Si81 and Si51; Si79 is bonded to F119, O121, F118, N67 and N103; O121 is bonded to H123 and Si79; H122 is bonded to N69. The lowest product also has Si79–N103 formed, which its energy includes.", "eV": {"r²SCAN+rVV10": -0.85, "HSE06-D3(BJ)": -0.79, "rev-vdW-DF2": -0.68, "RPBE": -0.26}, "agreement": "The slab's 3 methods with dispersion agree on the sign, and span 0.17 eV, or 20% of r²SCAN+rVV10's value. RPBE, without dispersion, has the same sign as r²SCAN+rVV10."}], "rate_constants": {"about": "log₁₀ of rates in s⁻¹ over one saddle at one site, by harmonic transition-state theory. Each takes its method's energies, and r²SCAN+rVV10's quantum vibrations of the atoms that the zero-point terms cover, with those under 50 cm⁻¹ raised to that. The spread is that of the methods with dispersion. It isn't the whole error, since tunnelling, other paths, anharmonic motion and the other atoms' entropy are left out. None is given where a barrier is too low for the theory, or from a molecule that the method binds by under 3kT. They haven't been checked against measurements, and aren't rates of growth or etching.", "tables": [{"of": "From the gas over saddle 1. It's for a free site and an ideal gas at 1 Torr, and holds while adsorbed molecules mostly desorb again. None is given where they would mostly fill the site.", "rates": [{"celsius": 250, "log10_per_second": {"r²SCAN+rVV10": -5.6, "HSE06-D3(BJ)": -6.8, "rev-vdW-DF2": -5.1, "RPBE": -11.1, "ωB97M-V on a cluster": -7.5}, "spread_in_decades": 2.4}, {"celsius": 600, "log10_per_second": {"r²SCAN+rVV10": -3.0, "HSE06-D3(BJ)": -3.8, "rev-vdW-DF2": -2.7, "RPBE": -6.3, "ωB97M-V on a cluster": -4.2}, "spread_in_decades": 1.5}]}, {"of": "From the adsorbed complex over saddle 1. The molecule can desorb instead, so this doesn't rank gases by how readily they react.", "rates": [{"celsius": 25, "log10_per_second": {"r²SCAN+rVV10": -11.3, "HSE06-D3(BJ)": -12.9, "rev-vdW-DF2": -9.8, "RPBE": -14.0, "ωB97M-V on a cluster": -13.7}, "spread_in_decades": 3.9}, {"celsius": 250, "log10_per_second": {"r²SCAN+rVV10": -1.9, "HSE06-D3(BJ)": -2.8, "rev-vdW-DF2": -1.1, "RPBE": -3.5, "ωB97M-V on a cluster": -3.3}, "spread_in_decades": 2.2}, {"celsius": 600, "log10_per_second": {"r²SCAN+rVV10": 3.0, "HSE06-D3(BJ)": 2.4, "rev-vdW-DF2": 3.5, "RPBE": null, "ωB97M-V on a cluster": 2.2}, "spread_in_decades": 1.3}]}, {"of": "Backwards from the path's end over saddle 1. ", "rates": [{"celsius": 25, "log10_per_second": {"r²SCAN+rVV10": -9.7, "HSE06-D3(BJ)": -11.1, "rev-vdW-DF2": -6.5, "RPBE": -10.2, "ωB97M-V on a cluster": -11.9}, "spread_in_decades": 5.4}, {"celsius": 250, "log10_per_second": {"r²SCAN+rVV10": -0.4, "HSE06-D3(BJ)": -1.2, "rev-vdW-DF2": 1.4, "RPBE": -0.7, "ωB97M-V on a cluster": -1.7}, "spread_in_decades": 3.1}, {"celsius": 600, "log10_per_second": {"r²SCAN+rVV10": 4.5, "HSE06-D3(BJ)": 4.0, "rev-vdW-DF2": 5.6, "RPBE": 4.3, "ωB97M-V on a cluster": 3.7}, "spread_in_decades": 1.9}]}]}, "notes": ["Where two minima follow each other on the path, the saddle between them wasn't located. They can differ in conformation or in bonding.", "No saddle was located between intermediate 1 and intermediate 2. But a chain of 30 DFT points joins them, in steps of at most 0.45 Å for an atom and 0.15 Å for a bond, and in r²SCAN+rVV10 its top lies at +0.23 eV, against +0.67 eV for saddle 1."], "states": {"about": "All of these are r²SCAN+rVV10's, unless a key names another method. An atom's number is its place in the cell, and a bonded neighbour is any atom within about 1.3 times the sum of the covalent radii, which at a saddle can be a mere contact. Energies count from the surface before the step, with any arriving gas far away. An imaginary wavenumber is from DFT's curvature along a direction that the optimiser's model gave, so its size is roughly a lower limit. Stiff vibrations are the harmonic ones above 1300 cm⁻¹, of the atoms around the reacting bonds alone. A slab's gap and edges are those of the whole thin slab at its k-points, surface states and underside included, so they aren't the material's own. Where a molecule has no bound empty level, its LUMO is a state of its box. The dipole is the whole cell's, and is positive where its positive end is on top. Bader's charges are from VASP's smooth valence density, in basins that critic2 found, and in tests lay up to 0.23 e from those of our DFT code (about 6% of Si's, and 10% of H's). ", "in_order": [{"state": "the surface before the step", "is": "a minimum", "lengths_Å": {"Si79–N67": 1.72}, "stiff_vibrations_per_cm": [3571], "bonded_neighbours_Å": {"N67": "Si79 1.72, Si80 1.74, Si49 1.76", "Si79": "F119 1.59, F118 1.61, N69 1.72, N67 1.72"}, "bader_charges_e": {"N67": -2.32, "Si79": 3.17}, "gap_eV": {"r²SCAN+rVV10": 4.12, "HSE06-D3(BJ)": 4.73}, "band_edges_from_the_vacuum_eV": {"r²SCAN+rVV10": {"highest_filled": -4.94, "lowest_empty": -0.81}, "HSE06-D3(BJ)": {"highest_filled": -5.6, "lowest_empty": -0.87}}, "dipole_e_Å": 0.46}, {"state": "the arriving gas", "is": "a molecule of H₂O", "lengths_Å": {"O121–H122": 0.96}, "stiff_vibrations_per_cm": [1629, 3778, 3882], "bonded_neighbours_Å": {"O121": "H122 0.96, H123 0.96", "H122": "O121 0.96"}, "bader_charges_e": {"O121": -1.25, "H122": 0.62}, "homo_lumo_gap_eV": {"r²SCAN+rVV10": 7.19, "HSE06-D3(BJ)": 7.95}}, {"state": "the adsorbed complex", "is": "a minimum off the path, the lowest that was found with the gas whole, which may lie at another site", "energy_eV": -0.71, "lengths_Å": {"O121–H122": 0.96, "H123–N104": 1.86, "O121–H102": 2.06}, "stiff_vibrations_per_cm": [1661, 3211, 3571, 3820], "bonded_neighbours_Å": {"H102": "N78 1.02", "N104": "H114 1.01, H111 1.02, Si81 1.74", "O121": "H122 0.96, H123 0.99", "H122": "O121 0.96", "H123": "O121 0.99"}, "bader_charges_e": {"H102": 0.51, "N104": -1.67, "O121": -1.32, "H122": 0.62, "H123": 0.66, "sum over the atoms from the gas": -0.04}, "gap_eV": {"r²SCAN+rVV10": 4.0, "HSE06-D3(BJ)": 4.6}, "dipole_e_Å": 0.57}, {"state": "the path's start", "is": "a minimum", "energy_eV": -0.36, "lengths_Å": {"Si79–O121": 3.88, "N67–H122": 3.03, "O121–H122": 0.98, "Si79–N67": 1.72}}, {"state": "saddle 1", "is": "a saddle", "energy_eV": 0.67, "lengths_Å": {"Si79–O121": 1.83, "N67–H122": 2.43, "O121–H122": 1.0, "Si79–N67": 1.92}, "angles_deg": {"H122–O121–Si79": 103, "N67–Si79–O121": 85, "O121–H122–N67": 84, "Si79–N67–H122": 62}, "imaginary_wavenumber_per_cm": 335, "stiff_vibrations_per_cm": [1342, 1536, 1693, 2886, 3164], "bonded_neighbours_Å": {"N67": "Si49 1.72, Si80 1.73, Si79 1.92", "Si79": "F119 1.60, F118 1.68, N69 1.82, N67 1.92, O121 1.83", "O121": "H122 1.00, H123 1.12, Si79 1.83", "H122": "O121 1.00"}, "bader_charges_e": {"N67": -2.27, "Si79": 3.17, "O121": -1.39, "H122": 0.66, "sum over the atoms from the gas": -0.12}, "gap_eV": {"r²SCAN+rVV10": 4.2, "HSE06-D3(BJ)": 4.83}, "dipole_e_Å": 0.44}, {"state": "intermediate 1", "is": "a minimum", "energy_eV": 0.05, "lengths_Å": {"Si79–O121": 1.68, "N67–H122": 2.37, "O121–H122": 0.97, "Si79–N67": 2.11}, "other_bonds_since_the_reactants": "N73–H123 formed, and O121–H123 parted"}, {"state": "intermediate 2", "is": "a minimum", "energy_eV": -0.18, "lengths_Å": {"Si79–O121": 1.66, "N67–H122": 1.67, "O121–H122": 1.01, "Si79–N67": 3.29}, "other_bonds_since_the_reactants": "N73–H123 and Si79–N104 formed, and O121–H123 parted"}, {"state": "saddle 2", "is": "a saddle", "energy_eV": -0.08, "lengths_Å": {"Si79–O121": 1.6, "N67–H122": 1.36, "O121–H122": 1.14, "Si79–N67": 3.13}, "angles_deg": {"H122–O121–Si79": 101, "N67–Si79–O121": 52, "O121–H122–N67": 166, "Si79–N67–H122": 33}, "imaginary_wavenumber_per_cm": 321, "stiff_vibrations_per_cm": [1437, 1511, 1526, 3018, 3096], "bonded_neighbours_Å": {"N67": "Si49 1.65, Si80 1.66", "Si79": "F118 1.59, F119 1.60, O121 1.60, N69 1.76", "O121": "H122 1.14, Si79 1.60", "H122": "O121 1.14"}, "bader_charges_e": {"N67": -2.17, "Si79": 3.21, "O121": -1.49, "H122": 0.59, "sum over the atoms from the gas": -0.36}, "gap_eV": {"r²SCAN+rVV10": 4.5, "HSE06-D3(BJ)": 5.16}, "dipole_e_Å": 0.09, "other_bonds_since_the_reactants": "N73–H123 formed, and O121–H123 parted"}, {"state": "the path's end", "is": "a minimum", "energy_eV": -0.71, "lengths_Å": {"Si79–O121": 1.67, "N67–H122": 1.03, "O121–H122": 1.88, "Si79–N67": 3.43}, "stiff_vibrations_per_cm": [3289, 3548, 3579], "bonded_neighbours_Å": {"N67": "H122 1.03, Si80 1.70, Si49 1.71", "Si79": "F119 1.63, F118 1.63, O121 1.67, N69 1.79, N104 2.01", "O121": "H123 0.97, Si79 1.67", "H122": "N67 1.03"}, "bader_charges_e": {"N67": -2.05, "Si79": 3.22, "O121": -1.49, "H122": 0.5, "sum over the atoms from the gas": -0.31}, "gap_eV": {"r²SCAN+rVV10": 4.11, "HSE06-D3(BJ)": 4.74}, "dipole_e_Å": 0.37, "other_bonds_since_the_reactants": "Si79–N104 formed"}]}, "structures": {"about": "Positions in Å of the reacting groups and the atoms that hold them, with the vacuum along +z. The minima and saddles are r²SCAN+rVV10's. The slab is periodic in its plane, so two bonded atoms may be printed a cell apart.", "the path's start": "Si49 3.89 9.93 11.32; N67 3.01 8.97 12.49; N69 0.86 10.83 12.49; N73 4.81 11.00 12.28; Si79 1.89 9.84 13.45; Si80 3.51 7.36 12.91; N104 -0.86 10.79 14.58; F118 2.65 10.84 14.45; F119 1.19 8.87 14.50; O121 5.51 9.61 14.84; H122 4.84 8.90 14.90; H123 6.06 9.36 14.07", "saddle 1": "Si49 3.84 9.91 11.30; N67 2.94 9.02 12.46; N69 0.88 10.82 12.49; N73 4.88 10.92 12.34; Si79 2.04 10.15 13.72; Si80 3.48 7.43 12.88; N104 -0.95 10.70 14.56; F118 1.71 11.47 14.71; F119 1.37 9.02 14.64; O121 3.70 10.33 14.48; H122 3.98 9.38 14.62; H123 4.30 10.73 13.63", "saddle 2": "Si49 3.81 9.84 11.28; N67 3.12 8.89 12.45; N69 0.79 11.03 12.72; N73 4.85 10.98 12.32; Si79 1.51 10.83 14.31; Si80 3.50 7.33 12.87; N104 -1.19 10.90 14.59; F118 1.31 12.17 15.16; F119 0.95 9.54 15.05; O121 3.09 10.59 14.27; H122 3.15 9.72 13.54; H123 4.24 11.26 13.11", "the path's end": "Si49 3.90 9.93 11.31; N67 3.15 8.90 12.46; N69 0.81 11.03 12.63; N73 4.81 11.03 12.26; Si79 1.21 10.99 14.38; Si80 3.53 7.30 12.88; N104 -0.80 10.85 14.51; F118 1.01 12.44 15.09; F119 1.18 9.58 15.19; O121 2.87 10.99 14.38; H122 2.95 9.45 13.30; H123 3.25 11.64 13.77"}, "run_times": ["search for the lowest product with the learned potential PET-MAD and D3(BJ), 2 runs (120 to 123 atoms): 518 to 654 s each on 16 vCPUs (AMD EPYC).", "relaxations with the learned potential PET-MAD and D3(BJ) (120 atoms): 278 s on 8 vCPUs (Intel Xeon).", "search for the step's paths with the learned potential PET-MAD and D3(BJ) (123 atoms): 2,516 s on 16 vCPUs (AMD EPYC).", "starts for a second search with the learned potential PET-MAD and D3(BJ) (123 atoms): 515 s on 8 vCPUs (AMD EPYC).", "searches for saddles and their ends with a learned potential, and not DFT (123 atoms): 61 s on one shared H100.", "single points on a second search's paths with the learned potential PET-MAD and D3(BJ) (123 atoms): 161 s on 4 vCPUs (AMD EPYC).", "first guesses at the step's saddles with the learned potential PET-MAD and D3(BJ) (123 atoms): 533 s on 16 vCPUs (AMD EPYC).", "relaxations with a learned potential, and not DFT (123 atoms): 68 s on one shared H100.", "checks of the proposed structures with the learned potential PET-MAD and D3(BJ) (123 atoms): 46 s on 8 vCPUs (AMD EPYC).", "single points of a molecule or a capped cluster in HSE06-D3(BJ), ωB97M-V, r²SCAN+rVV10, in a triple-zeta basis, in PySCF, 5 runs (25 to 28 atoms): 190 to 238 s each on 16 vCPUs (Intel Xeon).", "single points of a molecule or a capped cluster in HSE06-D3(BJ), ωB97M-V, r²SCAN+rVV10, in a triple-zeta basis, in PySCF (3 atoms): 12 s on 8 vCPUs (AMD EPYC)."]}